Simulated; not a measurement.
{"formula": "ZrFePd6", "space_group": "P4/mmm", "property": "magnetocrystalline anisotropy and orbital moments", "method": {"name": "r²SCAN with spin–orbit coupling, in the projected form, by second variation, summed by tetrahedra", "program": "dft", "known_error": "On 20 ferromagnetic metals in our tests, given their measured structures and orders, it had the measured easy direction for 16 and the anisotropy constant within a factor of two for 10, but another order can reverse its sign. r²SCAN has no unique form for spins that can tilt. On 60 random magnets with small cells, in the DFT code but with smearing, older PAW data and coarser k-meshes, the spin–orbit part in its multicollinear form, which we trust less, differed from the projected form's by a median of 21%, and had the other sign for 6. In the projected form, second variation came within 10% of self-consistent runs for 56 of the 58 of those that had both."}, "notes": ["The anisotropy is for 0 K, and includes the dipolar energy. We haven't tested the orbital moments against measurements.", "An element's sites are numbered as they come in the structure.", "The remaining notes are on the crystal's structure and ground state.", "r²SCAN can give a metal moments that are too large, or that the real one lacks, and can choose the wrong order."], "values": {"anisotropy_constant_MJ_per_m3": -0.043, "anisotropy_energy_meV_per_magnetic_atom": -0.033, "easy_plane_at_right_angles_to": "c", "direction_is_clear_of_the_k_point_error": true, "field_that_turns_it_out_of_the_plane_T": 0.25, "spin_magnetisation_T": 0.43, "orbital_moments_μB": {"spins along c": {"Zr": -0.001, "Fe": 0.064, "Pd1": 0.003, "Pd2": 0.032, "Pd3": 0.017}, "spins along a": {"Zr": 0.003, "Fe": 0.061, "Pd1": 0.005, "Pd2": 0.031, "Pd3": 0.016}}}, "structure": {"cell": {"a": 3.943, "c": 7.833}, "sites": [["Zr", "1a", 0, 0, 0], ["Fe", "1b", 0, 0, 0.5], ["Pd", "1c", 0.5, 0.5, 0], ["Pd", "1d", 0.5, 0.5, 0.5], ["Pd", "4i", 0, 0.5, 0.2575]], "relaxed_in": "r²SCAN", "starting_structure": "a calculated one from the Alexandria database"}, "ground_state": {"method": "r²SCAN", "program": "dft", "energy_above_hull_meV_per_atom": 0, "magnetic_order": "ferromagnetic"}, "notes_on_the_results": {"notes": ["Spin–orbit coupling is added to the collinear state by second variation. In r²SCAN the spin moments within atomic spheres are Fe 3.66, Pd1 0.06, Pd2 0.25, Pd3 0.15 μB.", "The spins lie in the plane at right angles to c. Along c they cost 0.0326 meV per magnetic atom more, so K = −0.043 MJ/m³, to within about 0.020 from the k-points and how they are summed.", "In meV per magnetic atom, the energy along a less that along c is made of +0.030 from spin–orbit coupling in second variation with smearing, −0.014 from removing the smearing and −0.048 from the dipolar fields between the atoms (without a sample's shape). Half the change in each element's spin–orbit energy is Zr −0.006, Fe +0.067, Pd −0.017. That splits what two elements cause together equally between them, and would add up to the first part if second order were exact. Here the shares add up to +0.043, which is far from it, so they are at best a rough guide to which element causes the anisotropy.", "Orbital moments are means over a site's atoms, projected on orthogonalised (Löwdin) atomic orbitals, in second variation, and positive where parallel to the atom's spin.", "As a magnet it has no easy axis, and so no magnetic hardness.", "The dipolar part is summed over the spin density of the run without spin–orbit coupling. It leaves out each atom's field on itself, taking an atom to be all the points that lie nearest to it.", "In its projected form, r²SCAN sees the spin density only along the direction that is being tested, so a tilt of the spins away from that direction has no exchange field.", "The finest k-mesh has 3,456 points. The directions' energies are summed on it by tetrahedra, which have no smearing but converge more slowly with the k-mesh. The density, the spin and orbital moments and the elements' shares have a Gaussian smearing of 0.1 eV. The PAW data and the cutoff, of 561 eV, are the defaults of the DFT code."]}, "run_times": {"this_property": ["r²SCAN single point (8 atoms, 432 k-points, spin-polarised): 22 s on 4 vCPUs (Intel Xeon).", "NumPy and SciPy, dipolar sum over the spin density: 5 s on 4 vCPUs (Intel Xeon).", "r²SCAN single point with force-theorem magnetic anisotropy, continued from the converged state (8 atoms, 432 k-points, 3,456-point k-mesh for the non-self-consistent bands, spin-polarised): 3.1 min on 4 vCPUs (Intel Xeon).", "Together these used 14 vCPU-minutes."]}}